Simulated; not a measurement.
{"formula": "PdAu3Zn2", "space_group": "C2/m", "property": "electric field gradients and quadrupole couplings", "method": {"name": "r²SCAN", "program": "our DFT code", "known_error": "These runs use's own PAW data, which differ from the ground state's."}, "notes": ["The gradients are for atoms at rest. Vzz is the tensor's principal value of largest size. A coupling is the size of eQVzz/h, for the isotope's tabulated quadrupole moment Q (Stone, IAEA, INDC(NDS)-0833, 2021). A site's number counts its element's sites in the structure's order.", "Spin–orbit coupling is left out, which can move the gradients at and beside Au. In our tests it moved some heavy elements' by next to nothing, and Bi's in Bi₂Se₃ by over half."], "caution": "Some of these results are doubtful; see the notes after them.", "values": {"sites": {"Pd": {"Vzz_1e21_V_per_m2": 3.87, "asymmetry": 0.7, "isotope": "105Pd", "quadrupole_coupling_size_MHz": 61.7, "highest_NQR_line_MHz": 17.1}, "Au1": {"Vzz_1e21_V_per_m2": 7.47, "asymmetry": 0.04, "Vzz_axis": "at 56° to its shortest bond (to Zn)", "isotope": "197Au", "quadrupole_coupling_size_MHz": 98.8, "highest_NQR_line_MHz": 49.4}, "Au2": {"Vzz_1e21_V_per_m2": 2.44, "asymmetry": 0.78, "Vzz_axis": "along a", "isotope": "197Au", "quadrupole_coupling_size_MHz": 32.2, "highest_NQR_line_MHz": 17.7}, "Au3": {"Vzz_1e21_V_per_m2": 18.0, "asymmetry": 0.52, "Vzz_axis": "at 51° to its shortest bond (to Zn)", "isotope": "197Au", "quadrupole_coupling_size_MHz": 238, "highest_NQR_line_MHz": 125}, "Zn1": {"Vzz_1e21_V_per_m2": -3.01, "asymmetry": 0.04, "isotope": "67Zn", "quadrupole_coupling_size_MHz": 8.88, "highest_NQR_line_MHz": 2.66}, "Zn2": {"Vzz_1e21_V_per_m2": 3.45, "asymmetry": 0.39, "isotope": "67Zn", "quadrupole_coupling_size_MHz": 10.2, "highest_NQR_line_MHz": 2.97}}}, "structure": {"cell": {"a": 14.513, "b": 4.096, "c": 6.636, "beta": 90.95}, "sites": [["Pd", "4i", 0.1521, 0, 0.2877], ["Au", "4i", 0.0644, 0, 0.8466], ["Au", "4i", 0.3153, 0, 0.013], ["Au", "4i", 0.3821, 0, 0.428], ["Zn", "4i", 0.2299, 0, 0.6581], ["Zn", "4i", 0.4592, 0, 0.7838]], "relaxed_in": "r²SCAN", "starting_structure": "a calculated one from the Alexandria database"}, "ground_state": {"method": "r²SCAN", "program": "our DFT code", "energy_above_hull_meV_per_atom": 60, "magnetic_order": "none"}, "notes_on_the_results": {"notes": ["At Au1, a coarser mesh of k-points changes the gradient by 5%.", "At Au2, a coarser mesh of k-points changes the gradient by 13%.", "By Löwdin's projections in our DFT code, Au1's d orbitals hold 9.77 electrons, and dxy + dx²−y² − (dxz + dyz)/2 − dz² is −0.02, with z along the axis of Vzz; Au2's d orbitals hold 9.77 electrons, and dxy + dx²−y² − (dxz + dyz)/2 − dz² is 0.00, with z along the axis of Vzz; Au3's d orbitals hold 9.77 electrons, and dxy + dx²−y² − (dxz + dyz)/2 − dz² is −0.02, with z along the axis of Vzz. These counts move charge from anions to cations, so they compare only between sites with like neighbours, and to about 0.03 electron. A positive imbalance makes Vzz more positive, but uneven p orbitals, which aren't counted, often outweigh it.", "The gradient at Pd is what is left of large parts that cancel. In our repeats of gradients over 0.3 × 10²¹ V/m² that passed our other checks, our DFT code's and VASP's sizes differed by over a quarter at 3 of 36 sites of Pd.", "The gradient at Au1, Au2 and Au3 is less sure than the known error says. Those of linear gold(I) were 11 to 38% too small, and those of square-planar gold(III) up to 1.9 mm/s off, most of all where the measured one is near zero.", "At Pd, Zn1 and Zn2, a coarser mesh of k-points may change the gradient by up to a quarter, or by 0.04 × 10²¹ V/m² where it is small."]}, "run_times": {"this_property": ["Our DFT code, r²SCAN single point with electric field gradients (12 atoms, 1,024 k-points): 40 s on 16 vCPUs (Intel Xeon).", "Our DFT code, r²SCAN single point with electric field gradients on a coarser k-mesh as a check (12 atoms, 480 k-points): 89 s on 4 vCPUs (Intel Xeon).", "Our DFT code, r²SCAN single point (12 atoms, 480 k-points): 13 s on 16 vCPUs (AMD EPYC).", "Together these used 20 vCPU-minutes."]}}